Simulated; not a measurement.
{"formula": "Pt3Zn2Al", "space_group": "Cmmm", "property": "relaxed structure and formation energy", "method": {"name": "r²SCAN", "program": "our DFT code", "known_error": "On alloys and other crystals with few anions or none in our tests, it missed measured formation enthalpies by 0.05 eV per atom and volumes by 1.5% on average. Its competing phases and elements may have used any of our builds. Put on one zero, their energies agreed within 0.13 meV per atom in nine of ten, but about one magnetic run in fifty ended in another state."}, "notes": ["A learned potential took the relaxation's first steps, and DFT finished it. No distortion of lower symmetry was looked for, except any that an order of spins or orbitals brings, so the crystal may be unstable against one.", "The values with spin–orbit coupling rest on a further run, with no atom moved. All the others leave it out. In our tests on six compounds, our DFT code and VASP differed by 0.01 eV per atom on average in the coupling's effect on the formation energy.", "The hull is built from a list of measured and predicted phases of these elements, in the same method. Most of those were relaxed by a learned potential and then loosely by DFT, which in a few left the potential's cell as it was.", "In our tests the cohesive energies of 22 transition metals missed by 0.4 eV per atom on average, and a compound carries its elements' errors in proportion.", "The states at the Fermi level are averaged over about 0.1 eV.", "A label such as Pt1 counts that element's sites, in the structure's order.", "The formation energy is relative to fcc Pt, hcp Zn and fcc Al.", "Our list of phases has no other structure of this formula, so none was compared."], "structure": {"cell": {"a": 4.014, "b": 12.06, "c": 7.04}, "sites": [["Pt", "4k", 0, 0, 0.2505], ["Pt", "8n", 0, 0.3322, 0.2615], ["Zn", "2b", 0.5, 0, 0], ["Zn", "2c", 0.5, 0, 0.5], ["Zn", "4i", 0, 0.1687, 0], ["Al", "4j", 0, 0.1631, 0.5]], "relaxed_in": "r²SCAN", "before_relaxation": {"source": "a calculated one from the Alexandria database", "space_group": "Cmmm", "cell": {"a": 4.051, "b": 12.303, "c": 7.034}, "sites": [["Pt", "4k", 0, 0, 0.252], ["Pt", "8n", 0, 0.332, 0.2628], ["Zn", "2b", 0.5, 0, 0], ["Zn", "2c", 0.5, 0, 0.5], ["Zn", "4i", 0, 0.1685, 0], ["Al", "4j", 0, 0.1632, 0.5]]}}, "values": {"formation_energy_eV_per_atom": -0.795, "energy_above_hull_meV_per_atom": 4, "cohesive_energy_eV_per_atom": 4.72, "band_gap_eV": 0.0, "states_at_fermi_level_per_eV_per_atom": 0.19, "unenhanced_sommerfeld_coefficient_mJ_per_K2_per_mol_of_atoms": 0.45, "density_g_per_cm3": 14.48, "volume_Å3_per_atom": 14.2, "magnetic_order": "none", "formation_energy_with_spin_orbit_eV_per_atom": -0.764, "band_gap_with_spin_orbit_eV": 0.0, "states_at_fermi_level_with_spin_orbit_per_eV_per_atom": 0.2, "dimensions_of_bonding": 3, "is_polar": false, "nearest_neighbours_Å": {"Pt–Al": 2.62, "Pt–Zn": 2.63}, "neighbours": {"Pt1": "2 Al at 2.64 Å, 6 Zn (4 at 2.67 and 2 at 2.69 Å) and 4 Pt at 2.85 Å [cuboctahedron]", "Pt2": "3 Al (2 at 2.62 and 1 at 2.64 Å), 5 Zn at 2.63 to 2.74 Å and 4 Pt (2 at 2.82 and 2 at 2.85 Å) [cuboctahedron]", "Zn1": "8 Pt (4 at 2.67 and 4 at 2.74 Å) and 4 Zn at 2.86 Å [cuboctahedron]", "Zn2": "8 Pt (4 at 2.63 and 4 at 2.67 Å) and 4 Al at 2.81 Å [cuboctahedron]", "Zn3": "8 Pt (2 at 2.69, 2 at 2.70 and 4 at 2.72 Å) and 4 Zn (2 at 2.81 and 2 at 2.86 Å) [cuboctahedron]", "Al": "8 Pt (4 at 2.62 and 4 at 2.64 Å), 2 Zn at 2.81 Å and 2 Al at 2.90 Å [cuboctahedron]"}, "lowest_mixture_of_other_formulas": [{"formula": "Pt6Zn5Al", "space_group": "Immm", "share_of_atoms": 0.8, "formation_energy_eV_per_atom": -0.721, "structure_is_from": "Alexandria"}, {"formula": "PtAl", "space_group": "P2_13", "share_of_atoms": 0.2, "formation_energy_eV_per_atom": -1.11, "structure_is_from": "the Materials Project"}], "energy_above_that_mixture_meV_per_atom": 4}, "notes_on_the_results": {"notes": ["The relaxed crystal is itself among the listed phases, one from Alexandria.", "No lower state came from starting with parallel spins."]}, "run_times": {"relaxation_and_ground_state": ["The learned potential PET-MAD, first guess at the structure, which DFT may not use (12 atoms): 14 s on 4 vCPUs (AMD EPYC).", "Our DFT code, r²SCAN single point, 5 runs (12 atoms): from 11 s (192 k-points, light settings) to 33 s (480 k-points) on 4 vCPUs (AMD EPYC), summing to 1.7 min.", "Our DFT code, r²SCAN relaxation (12 atoms, 216 k-points, 5 steps): 9 s on 16 vCPUs (AMD EPYC).", "Our DFT code, r²SCAN single point with band energies (12 atoms, 300 k-points, bands at 204 k-points): 14 s on 16 vCPUs (AMD EPYC).", "Our DFT code, r²SCAN single point with density of states (12 atoms, 108 k-points, 864-point k-mesh for the density of states): 12 s on 16 vCPUs (AMD EPYC).", "Our DFT code, r²SCAN+SOC single point with density of states (12 atoms, 108 k-points, 864-point k-mesh for the density of states): 29 s on 16 vCPUs (AMD EPYC).", "Together these used 25 vCPU-minutes."]}}